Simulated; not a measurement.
{"material": "Ni₁₃Ga₉", "family": "compounds of solder joints and wire bonds", "design": {"compound": "Ni13Ga9", "pad": "Ni", "solder": "Ga"}, "formula": "Ni13Ga9", "started_from": "a measured structure of the plain compound (Ellner et al., Journal of the Less-Common Metals 19, 245, 1969; Crystallography Open Database 1523547)", "space_group_of_that_start": "C2/m", "method": "r²SCAN, at 0 K, with the cell and atoms relaxed and without spin–orbit coupling", "check_against_measurements": {"summary": "For plain compounds the change of volume passed its check against diffraction, where differences between two missed by 1.6 percentage points (root mean square, 106 crystals), or 2.1 for those of Fe and Co (19). Differences in the heat missed calorimetry's by 11 kJ for each mole of atoms on 44 crystals, and by 9 on 8 of Fe and Co. Young's modulus was compared with measurements on 15, one of them calculated in another structure, while Fe₃Al, tried later, gave no value. The energy above rivals is unchecked.", "properties": {"change of volume": {"bar": "met", "least_change_taken_as_resolved": "2.2 percentage points"}, "heat of reaction": {"bar": "missed, with an error in a change of 11 kJ for each mole of atoms, against a bar of 8 and 27 for predicting no change", "least_change_taken_as_resolved": "11.1 kJ/mol of atoms"}, "Young's modulus": {"bar": "missed, with an error in a ratio of a factor of 1.33, against a bar of 1.22 and 1.58 for predicting no change", "least_change_taken_as_resolved": "34%"}}}, "warnings": "The compound is in the lowest of the ordered structures that were tried, which isn't always the one that is known, and it may form only when hot or under pressure. Most measured compounds of Cu, Ni, Fe and Co give out more heat than is calculated, so a positive heat needn't mean that one doesn't form. The rivals are the elements and a list of binary compounds, calculated in the same way, with no solid solutions or ternary compounds. Phonons aren't tested.", "volume_change_on_forming_from_the_solid_elements_percent": -15.03, "heat_of_formation_kJ_per_mole_of_atoms": -36.27, "energy_above_its_rivals_kJ_per_mole_of_atoms": -0.63, "rivals_lowest_mixture_by_shares_of_the_atoms": {"Ni2Ga3": 0.152, "Ni5Ga3": 0.848}, "largest_move_of_an_atom_on_relaxing_angstrom": 0.13, "largest_strain_of_the_cells_shape_percent": 0.0, "passes_the_test_of_stability": true, "test_of_stability": "On relaxing, no atom moves by over 0.6 Å and the cell's shape strains by at most 12%. The crystal also lies at most 5 kJ for each mole of atoms above its rivals, or, if the compound without additives already lies above its own rivals, at most 5 kJ more than that.", "volume_cubic_angstrom_per_atom": 11.951, "density_g_per_cm3": 8.782, "structure_before_relaxing": {"cell_angstrom": [[4.969, -3.947, 0.0], [4.969, 3.947, 0.0], [-4.9111, 0.0, 6.9107]], "symbols": ["Ni", "Ni", "Ni", "Ni", "Ni", "Ni", "Ni", "Ni", "Ni", "Ni", "Ni", "Ni", "Ni", "Ga", "Ga", "Ga", "Ga", "Ga", "Ga", "Ga", "Ga", "Ga"], "fractional_positions": [[0.0, 0.0, 0.0], [0.0, 0.5, 0.5], [0.5, 0.0, 0.5], [0.752, 0.248, 0.5], [0.248, 0.752, 0.5], [0.248, 0.248, 0.006], [0.752, 0.752, 0.994], [0.445, 0.445, 0.665], [0.555, 0.555, 0.335], [0.942, 0.444, 0.155], [0.058, 0.556, 0.845], [0.556, 0.058, 0.845], [0.444, 0.942, 0.155], [0.5, 0.5, 0.0], [0.172, 0.172, 0.604], [0.828, 0.828, 0.396], [0.299, 0.299, 0.336], [0.701, 0.701, 0.664], [0.816, 0.27, 0.818], [0.184, 0.73, 0.182], [0.73, 0.184, 0.182], [0.27, 0.816, 0.818]]}, "structure_after_relaxing": {"cell_angstrom": [[4.9197, -3.9056, 0.0011], [4.9197, 3.9056, 0.0011], [-4.8609, -0.0, 6.8411]], "symbols": ["Ni", "Ni", "Ni", "Ni", "Ni", "Ni", "Ni", "Ni", "Ni", "Ni", "Ni", "Ni", "Ni", "Ga", "Ga", "Ga", "Ga", "Ga", "Ga", "Ga", "Ga", "Ga"], "fractional_positions": [[0.0, 0.0, 0.0], [0.0, 0.5, 0.5], [0.5, 0.0, 0.5], [0.73996, 0.26004, 0.5], [0.26004, 0.73996, 0.5], [0.25842, 0.25842, 0.01325], [0.74158, 0.74158, 0.98675], [0.44669, 0.44669, 0.67873], [0.55331, 0.55331, 0.32127], [0.93463, 0.45648, 0.16147], [0.06537, 0.54352, 0.83853], [0.54352, 0.06537, 0.83853], [0.45648, 0.93463, 0.16147], [0.5, 0.5, -0.0], [0.16982, 0.16982, 0.6157], [0.83018, 0.83018, 0.3843], [0.29298, 0.29298, 0.33363], [0.70702, 0.70702, 0.66637], [0.82819, 0.253, 0.81045], [0.17181, 0.747, 0.18955], [0.747, 0.17181, 0.18955], [0.253, 0.82819, 0.81045]]}, "hill_moduli_GPa": {"young": 194.0, "bulk": 174.8, "shear": 73.8}, "elastic_constants_in_the_relaxed_structures_axes_GPa": [[318.2, 100.7, 103.9, -0.0, 7.1, -0.0], [100.7, 285.5, 135.9, -0.0, 14.9, -0.0], [103.9, 135.9, 288.2, -0.0, -19.9, -0.0], [-0.0, -0.0, -0.0, 80.5, -0.0, 11.8], [7.1, 14.9, -19.9, -0.0, 56.1, -0.0], [-0.0, -0.0, -0.0, 11.8, -0.0, 66.1]], "elasticity": "Voigt order xx, yy, zz, yz, xz, xy, with engineering shears, from stresses under strains of about 1% with the atoms relaxed. The moduli are Hill's means for random grains.", "run_times": ["r²SCAN relaxation of the cell, 2 runs (22 atoms): 216 to 275 s each on 16 vCPUs (AMD EPYC).", "r²SCAN relaxation in a strained cell, 10 runs (22 atoms): 375 to 2,546 s each on 16 vCPUs (AMD EPYC, Intel Xeon).", "r²SCAN bands in the DFT code (22 atoms): 61 s on 16 vCPUs (AMD EPYC)."]}